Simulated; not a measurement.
{"formula": "RhIr5Ga6", "space_group": "Cmmm", "property": "electric field gradients and quadrupole couplings", "method": {"name": "r²SCAN", "program": "dft", "known_error": "In our tests on 74 crystals, 83 quadrupole couplings of various elements lay typically 10% from the measured ones, and within 25% four times in five, though small ones can be far off."}, "notes": ["Spin–orbit coupling is left out, which can move the gradients at and beside Ir. In our tests it moved some heavy elements' by next to nothing, and Bi's in Bi₂Se₃ by over half."], "caution": "Some of these results are doubtful; see the notes after them.", "values": {"sites": null}, "structure": {"cell": {"a": 4.278, "b": 12.832, "c": 6.035}, "sites": [["Rh", "2a", 0, 0, 0], ["Ir", "2d", 0, 0, 0.5], ["Ir", "4i", 0, 0.3333, 0], ["Ir", "4j", 0, 0.3331, 0.5], ["Ga", "4l", 0, 0.5, 0.2479], ["Ga", "8n", 0, 0.1658, 0.2487]], "relaxed_in": "r²SCAN", "starting_structure": "a calculated one from the Alexandria database"}, "ground_state": {"method": "r²SCAN", "program": "dft", "energy_above_hull_meV_per_atom": 7, "magnetic_order": "none"}, "notes_on_the_results": {"notes": ["The gradients are for atoms at rest. Vzz is the tensor's principal value of largest size, in 10²¹ V/m², and η its asymmetry. C_Q is the size of eQVzz/h, for ¹⁹¹Ir, which has spin 3/2 and Q = +816 mb (Stone, IAEA, INDC(NDS)-0833, 2021). A site's number counts its element's sites in the structure's order. None is given as a value, since a gradient at Ir didn't settle.", "At Ir1, Vzz = −3.20 along c and η = 0.16, so ¹⁹¹Ir has C_Q = 63.1 MHz and its NQR line at 31.7 MHz. A coarser mesh of k-points changes it by 19%.", "The gradient at Ir2 didn't settle, since its Vzz of about +1.02 changes by 0.36 on a coarser mesh of k-points.", "The gradient at Ir3 didn't settle, since its Vzz of about +0.36 changes by 0.31 on a coarser mesh of k-points.", "By Löwdin's projections, Ir1's d orbitals hold 8.16 electrons, and dxy + dx²−y² − (dxz + dyz)/2 − dz² is −0.06, with z along the axis of Vzz. These counts move charge from anions to cations, so they compare only between sites with like neighbours, and to about 0.03 electron. A positive imbalance makes Vzz more positive, but uneven p orbitals, which aren't counted, often outweigh it.", "Vzz at other sites: Rh −1.27, Ga1 −0.59 (with η = 0.99, so of unsure sign), Ga2 +0.65.", "At another element's site that isn't called unsure, a coarser mesh of k-points may change the gradient by up to a quarter, or by 0.04 × 10²¹ V/m² where it is small."]}, "run_times": {"this_property": ["r²SCAN single point with electric field gradients (12 atoms, 1,152 k-points, 800 eV cutoff): 75 s on 16 vCPUs (AMD EPYC).", "r²SCAN single point with electric field gradients (12 atoms, 540 k-points, 800 eV cutoff): 2.4 min on 4 vCPUs (AMD EPYC).", "r²SCAN single point (12 atoms, 540 k-points): 45 s on 4 vCPUs (AMD EPYC).", "Together these used 33 vCPU-minutes."]}}